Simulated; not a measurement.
{"formula": "NiP2", "space_group": "C2/c", "property": "the band gap in LAK, TASK, mTASK or HLE17, semilocal stand-ins for a hybrid", "method": {"name": "a meta-GGA made for gaps, starting from the crystal as relaxed in r²SCAN", "program": "VASP 6.6.1", "settings": {"functional": "LAK"}, "run_in": "LAK", "in_general": "Each meta-GGA is self-consistent on the ground state's structure and magnetic order, without spin–orbit coupling. In our tests against measured gaps, mean errors for s–p semiconductors and wide-gap insulators were: TASK +0.1 and −0.5 eV, mTASK +0.4 and +0.5, LAK −0.2 and −2.4, HLE17 −0.3 and −1.7, and r²SCAN −0.6 and −2.5. All were low for oxides with empty d shells, and TASK averaged −0.7 in oxides and fluorides. VASP gives the levels, and our own scripts find the band edges. Any check in GPAW calls Libxc through a wrapper of our own for LAK and HLE17, and makes some of its PAW files afresh."}, "values": {"band_gap_in_LAK_in_eV": 0.65, "excess_of_the_least_direct_gap_over_the_band_gap_in_LAK_in_eV": 0.04}, "structure": {"cell": {"a": 6.472, "b": 5.574, "c": 5.596, "beta": 119.16}, "sites": [["Ni", "4c", 0.25, 0.25, 0], ["P", "8f", 0.1953, 0.115, 0.3332]], "relaxed_in": "r²SCAN", "starting_structure": "a measured one from the Crystallography Open Database"}, "notes_on_the_results": {"notes": ["Band gap in LAK, by VASP, on the structure that r²SCAN gave: 0.65 eV, indirect, from a point near k = (0.48, 0.1, −0.49) to a point near k = (0.49, 0, −0.61). At their nearest, the two edges' k-points lie 0.19 Å⁻¹ apart. The least direct gap is 0.69 eV, at a point near k = (0.5, 0, −0.6). Here k is in the reciprocal axes of the conventional cell.", "Band gap in r²SCAN itself, by our DFT code in the ground state: 0.49 eV, indirect, from a point near k = (0.45, 0.22, −0.44) to a point near k = (0.5, 0, −0.62)."]}, "run_times": {"this_calculation": ["VASP, LAK ground state and band-edge search (6 atoms, 216 k-points): 3.3 min on 16 vCPUs (AMD EPYC)."]}}